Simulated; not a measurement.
{"formula": "Hf4AgIn", "space_group": "Cmmm", "property": "relaxed structure and formation energy", "method": {"name": "r²SCAN", "program": "dft", "known_error": "On alloys and other crystals with few anions or none in our tests, it missed measured formation enthalpies by 0.05 eV per atom and volumes by 1.5% on average. Its competing phases and elements may have used any of our builds. Put on one zero, their energies agreed within 0.13 meV per atom in nine of ten, but about one magnetic run in fifty ended in another state."}, "notes": ["DFT took every step of the relaxation. No distortion of lower symmetry was looked for, except any that an order of spins or orbitals brings, so the crystal may be unstable against one.", "The values with spin–orbit coupling rest on a further run, with no atom moved. All the others leave it out.", "The hull is built from a list of measured and predicted phases of these elements, in the same method. Most of those were relaxed by a learned potential and then loosely by DFT, which in a few left the potential's cell as it was.", "In our tests the cohesive energies of 22 transition metals missed by 0.4 eV per atom on average, and a compound carries its elements' errors in proportion.", "The states at the Fermi level are averaged over about 0.1 eV.", "A label such as Hf1 counts that element's sites, in the structure's order.", "The formation energy is relative to hcp Hf, fcc Ag and tetragonal In."], "structure": {"cell": {"a": 4.342, "b": 13.483, "c": 4.339}, "sites": [["Hf", "4i", 0, 0.3298, 0], ["Hf", "4j", 0, 0.1691, 0.5], ["Ag", "2a", 0, 0, 0], ["In", "2c", 0.5, 0, 0.5]], "relaxed_in": "r²SCAN", "before_relaxation": {"source": "a calculated one from the Alexandria database", "space_group": "Cmmm", "cell": {"a": 4.34, "b": 13.662, "c": 4.346}, "sites": [["Hf", "4i", 0, 0.3289, 0], ["Hf", "4j", 0, 0.1699, 0.5], ["Ag", "2a", 0, 0, 0], ["In", "2c", 0.5, 0, 0.5]]}}, "values": {"formation_energy_eV_per_atom": -0.136, "energy_above_hull_meV_per_atom": 26, "cohesive_energy_eV_per_atom": 5.26, "band_gap_eV": 0.0, "states_at_fermi_level_per_eV_per_atom": 0.68, "unenhanced_sommerfeld_coefficient_mJ_per_K2_per_mol_of_atoms": 1.6, "density_g_per_cm3": 12.25, "volume_Å3_per_atom": 21.17, "magnetic_order": "none", "formation_energy_with_spin_orbit_eV_per_atom": -0.135, "band_gap_with_spin_orbit_eV": 0.0, "states_at_fermi_level_with_spin_orbit_per_eV_per_atom": 0.69, "dimensions_of_bonding": 3, "is_polar": false, "nearest_neighbours_Å": {"Hf–Hf": 3.06, "Ag–In": 3.07}, "neighbours": {"Hf1": "8 Hf (2 at 3.06 and 6 at 3.07 Å), 2 In at 3.16 Å and 2 Ag at 3.16 Å [cuboctahedron]", "Hf2": "8 Hf (6 at 3.07 and 2 at 3.08 Å), 2 Ag at 3.15 Å and 2 In at 3.15 Å [cuboctahedron]", "Ag": "4 In at 3.07 Å and 8 Hf (4 at 3.15 and 4 at 3.16 Å) [cuboctahedron]", "In": "4 Ag at 3.07 Å and 8 Hf (4 at 3.15 and 4 at 3.16 Å) [cuboctahedron]"}, "lowest_mixture_of_other_formulas": [{"formula": "Hf2Ag", "space_group": "I4/mmm", "share_of_atoms": 0.5, "formation_energy_eV_per_atom": -0.105, "structure_is_from": "the Materials Project"}, {"formula": "Hf2In", "space_group": "I4/mmm", "share_of_atoms": 0.5, "formation_energy_eV_per_atom": -0.22, "structure_is_by_analogy": true}], "energy_above_that_mixture_meV_per_atom": 26, "lower_form_from_a_second_start": {"space_group": "Cmmm", "cell": {"a": 4.682, "b": 11.691, "c": 4.688}, "sites": [["Hf", "4i", 0, 0.3341, 0], ["Hf", "4j", 0, 0.1655, 0.5], ["Ag", "2a", 0, 0, 0], ["In", "2c", 0.5, 0, 0.5]]}}, "notes_on_the_results": {"notes": ["Started from a learned potential's guess instead, DFT relaxes the crystal into another form, with space group Cmmm and 21.39 Å³ per atom, which is 14 meV per atom lower.", "Neighbours in that form: Hf1 has 2 Ag at 3.04 Å, 2 In at 3.04 Å and 8 Hf (4 at 3.06 and 4 at 3.31 Å) [cuboctahedron]. Hf2 has 2 In at 3.04 Å, 2 Ag at 3.04 Å and 8 Hf (4 at 3.06 and 4 at 3.31 Å) [cuboctahedron]. Ag has 8 Hf at 3.04 Å and 4 In at 3.31 Å [cuboctahedron]. In has 8 Hf at 3.04 Å and 4 Ag at 3.31 Å [cuboctahedron].", "The other values and the later notes are of the crystal, and not of that form.", "Another structure of this formula, one from Alexandria in space group Cmmm too, with much the same sites, lies 14 meV per atom below the crystal. That structure has a formation energy of −0.150 eV per atom and 21.4 Å³ per atom, and is listed with 6 atoms in its primitive cell. On its own mesh of k-points, that structure's gap is zero in r²SCAN.", "No lower state came from starting with parallel or opposed spins."]}, "run_times": {"relaxation_and_ground_state": ["The learned potential PET-MAD, first guess at the structure, which DFT may not use (6 atoms): 15 s on 4 vCPUs (AMD EPYC).", "r²SCAN single point, 16 runs: from 9 s (6 atoms, 270 k-points, light settings) to 34 s (12 atoms, 140 k-points, spin-polarised, light settings) on 4 vCPUs, summing to 4.5 min.", "r²SCAN relaxation, 4 runs (6 atoms): from 11 s (288 k-points, 2 steps) to 25 s (288 k-points, 7 steps) on 4 vCPUs, summing to 66 s.", "r²SCAN relaxation (6 atoms, 672 k-points, 5 steps): 11 s on 16 vCPUs (AMD EPYC).", "r²SCAN single point with band energies (6 atoms, 324 k-points, bands at 289 k-points): 10 s on 16 vCPUs (AMD EPYC).", "r²SCAN single point with density of states (6 atoms, 189 k-points, 1,512-point k-mesh for the density of states): 17 s on 4 vCPUs (AMD EPYC).", "r²SCAN+SOC single point with density of states (6 atoms, 189 k-points, 1,512-point k-mesh for the density of states): 22 s on 16 vCPUs (AMD EPYC).", "Together these used 36 vCPU-minutes."]}}